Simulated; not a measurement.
{"formula": "Sr2GeSe4", "space_group": "P2_1", "property": "spin–orbit splittings at the band edges", "method": {"name": "r²SCAN with spin–orbit coupling", "program": "dft", "known_error": "In our tests on 11 semiconductors with no atom heavier than tellurium, r²SCAN's split-off energies were typically 5% under the measured ones (in Carrier and Wei, arXiv:cond-mat/0403409), while its gaps are usually too narrow, and its spin splittings have had only one test against measurement (Sakano et al., arXiv:1205.3005)."}, "notes": ["The bands, and so the gap, were made self-consistent with spin–orbit coupling, with no atom moved.", "Coordinates of k are in the reciprocal axes of the conventional cell.", "The remaining notes are on the crystal's structure and ground state.", "The gap in r²SCAN+rVV10 is typically 20 to 30% too narrow, by our tests."], "structure": {"cell": {"a": 6.966, "b": 7.119, "c": 8.424, "beta": 107.99}, "sites": [["Sr", "2a", 0.2237, 0, 0.0549], ["Sr", "2a", 0.2555, 0.0113, 0.5646], ["Ge", "2a", 0.2275, 0.4688, 0.8034], ["Se", "2a", 0.0204, 0.7307, 0.2648], ["Se", "2a", 0.0243, 0.739, 0.7488], ["Se", "2a", 0.4112, 0.4251, 0.0855], ["Se", "2a", 0.4198, 0.4398, 0.6189]], "relaxed_in": "r²SCAN+rVV10", "starting_structure": "a calculated one from the Open Quantum Materials Database"}, "values": {"r²SCAN_gap_without_the_coupling_eV": 2.09, "r²SCAN_gap_with_the_coupling_eV": 2.02, "valence_top_at": "near k = (0.04, 0, 0)", "conduction_bottom_at": "zone-boundary point k = (0.5, 0, 0)", "valence_spin_splitting_meV": 17, "valence_spin_splitting_coefficient_α_eV_Å": 0.24, "conduction_spin_splitting_meV": 0, "conduction_spin_splitting_coefficient_α_eV_Å": "under 0.05"}, "measured": ["Measured on Sr2GeSe4 (Ama2): band gap 2.0 eV (optical)."], "ground_state": {"method": "r²SCAN+rVV10", "program": "dft", "energy_above_hull_meV_per_atom": 7, "magnetic_order": "none"}, "notes_on_the_results": {"notes": ["Without the coupling, neither edge is a threefold level that lies clear of the other bands, so no split-off energy is given.", "Spins at the valence edge: the band's two branches lie 17 meV apart. The edge lies 0.040 Å⁻¹ from Γ, where time reversal makes them meet, and 3.5 meV higher than the band there. Near Γ they part by 2αk, with a linear coefficient α of 0.24 eV Å along [3 0 1] and next to nothing across it. The spins keep mostly to one axis, roughly along [0 0 1]. Their component along it makes up 98% of their squared length, with each direction of k weighted by its splitting squared. Rashba's pattern makes up 65% of the spins' squared length, with the same weights.", "Spins at the conduction edge: the band's two branches lie within 1 meV of each other. Near the zone-boundary point k = (0.5, 0, 0) they have no splitting that is linear in k, or one with a coefficient under 0.05 eV Å. The fit gives about 0.037, which is too small to be resolved here.", "The remaining notes are on the crystal's structure and ground state.", "The crystal lies 7 meV per atom above another structure of this formula, a measured one (COD 1536638) in space group Ama2."]}, "run_times": {"this_property": ["r²SCAN single point, 2 runs (14 atoms): 15 s (24 k-points) and 41 s (96 k-points) on 4 vCPUs (AMD EPYC).", "r²SCAN single point with band energies (14 atoms, 24 k-points, bands at 84 k-points): 23 s on 16 vCPUs (AMD EPYC).", "r²SCAN single point with band energies (14 atoms, 24 k-points, bands at 23 k-points): 32 s on 4 vCPUs (AMD EPYC).", "r²SCAN+SOC single point with band energies (14 atoms, 24 k-points, with a search for the band edges over many further k-points): 2.0 min on 16 vCPUs (AMD EPYC).", "Together these used 44 vCPU-minutes."]}}